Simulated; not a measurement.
{"formula": "YMnAl5", "space_group": "P4/mmm", "property": "Bader charges", "method": {"name": "r²SCAN, with Bader's analysis of the density", "program": "our DFT code", "known_error": "In our tests on over 100 crystals, our DFT code's and VASP's mean charges of an element differed by 0.01 e in the median, and by about 0.3 e at most, in perchlorates, where our DFT code's match a calculation with all the electrons."}, "notes": ["Sites are numbered by element in the order of the structure's list, and are given only where an element's atoms differ by 0.05 e or more.", "A Bader charge is not an oxidation state: in a salt it's usually smaller, and in an alloy it also counts how the atoms share the space.", "Our own script averages the atoms' charges, and gives any maximum of the density on a bond between two like atoms of a non-metal or metalloid to those atoms.", "Electrons between the atoms, as in an electride, count as an atom's unless the density has a maximum there.", "The remaining notes are on the crystal's structure and ground state.", "r²SCAN can give a metal moments that are too large, or that the real one lacks, and can choose the wrong order."], "values": {"mean_charges_e": {"Y": 1.34, "Mn": -2.06, "Al": 0.14}, "charges_of_unlike_sites_e": {"Al1": -0.56, "Al2": 0.32}, "mean_basin_volumes_Å3": {"Y": 15.4, "Mn": 23.9, "Al": 17.6}}, "structure": {"cell": {"a": 4.298, "c": 6.886}, "sites": [["Y", "1a", 0, 0, 0], ["Mn", "1b", 0, 0, 0.5], ["Al", "1c", 0.5, 0.5, 0], ["Al", "4i", 0, 0.5, 0.307]], "relaxed_in": "r²SCAN", "starting_structure": "a calculated one from the Alexandria database"}, "ground_state": {"method": "r²SCAN", "program": "our DFT code", "energy_above_hull_meV_per_atom": 70, "magnetic_order": "antiferromagnetic"}, "run_times": {"this_property": ["Our DFT code, r²SCAN single point with Bader charges (14 atoms, 320 k-points, spin-polarised): 26 s on 16 vCPUs (AMD EPYC)."]}}